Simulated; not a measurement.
{"material": "amorphous Si₆₀P₂₄B₁₆ oxide", "family": "silicate glasses and oxynitrides", "design": {"base": "Si", "second": "P", "second_percent": 24, "third": "B", "third_percent": 16, "fourth": null, "fourth_percent": 0, "nitrogen": 0}, "nominal_atomic_percent": {"B": 5.26, "O": 67.11, "P": 7.89, "Si": 19.74}, "method": "One cell of this glass, which learned potentials quenched from the melt and DFT then relaxed. One cell's values scatter about the glass's. Springs kept the hot anions from pairing. So fast a quench leaves more disorder than a real glass has, and the composition may really crystallise or unmix. VASP then calculated the cells in r²SCAN+rVV10 at one k-point, without spin. A cell counts as relaxed if no force is over 0.15 eV/Å. A learned potential proposes how the ions follow a strain or a field, and directions in which it slides are pinned. That can leave one cell's modulus a fifth too high. The moduli are Voigt's averages, an upper bound. Neighbours are counted within 1.32 times the cation's usual distance to its three nearest anions, and their means are over the cations. The mean bond length averages each kind of bond's median. The formation energy is from the elements' crystals and molecules, whose runs had their own cutoff and k-meshes, with no correction. The electrons' responses are plain r²SCAN's. The spectrum is of independent electrons on a finer mesh, with the empty bands raised by HSE06's shift. Tauc's line is fitted where α is 30,000 to 200,000 per cm, and no gap is given where it ends well below the cells' lowest transitions. The index is at 633 nm, from ε∞ in a finite field, with that spectrum's dispersion.", "check_against_measurements": {"summary": "Against measurements on dense films and bulk glasses of oxides and oxynitrides, this method's mean error, and its root-mean-square error in a change, were: density 1% low and 5% (45 cases); Young's modulus 18% low and 21% (29 cases); index 1% high and 3% (34 cases); dielectric constant κ 3% low and 37% (76 cases); Tauc gap 13% low and 23% (31 cases, and 1 with no value). Over amorphous materials of all sorts, they were 1% high and 2% for 50 bond lengths, and 1% high and 13% for 53 coordination numbers. No formation energy or thermal conductivity was compared.", "properties": {"density": {"bar": "met", "least_change_taken_as_resolved": "12%"}, "Young's modulus": {"bar": "missed, with an error in a change of 21% (23% among films), against a bar of 11% and 64% for predicting no change", "least_change_taken_as_resolved": "26%"}, "refractive index": {"bar": "missed, with an error in a change of 4.1% among films, against a bar of 3.5% and 19% for predicting no change", "least_change_taken_as_resolved": "7%"}, "dielectric constant κ": {"bar": "missed, with an error in a change of 37% (45% among films), against a bar of 15% and 90% for predicting no change", "least_change_taken_as_resolved": "57%"}, "Tauc gap": {"bar": "missed, with an error in a change of 23%, against a bar of 9% and 39% for predicting no change", "least_change_taken_as_resolved": "26%"}, "mean bond length": {"bar": "missed, with an error in a change of 2.7% among films, against a bar of 2% and 22% for predicting no change", "least_change_taken_as_resolved": "4%"}, "mean coordination number": {"bar": "missed, with an error in a change of 13% (15% among films), against a bar of 10% and 69% for predicting no change", "least_change_taken_as_resolved": "17%"}}}, "atoms_in_the_cell": {"B": 4, "O": 66, "P": 8, "Si": 20}, "density_g_per_cm3": 2.365, "youngs_modulus_gpa": 56.066, "mean_coordination": 3.875, "mean_bond_length_angstrom": 1.581, "formation_energy_ev_per_atom": -2.699, "bulk_modulus_gpa": 32.783, "shear_modulus_gpa": 23.073, "failures": [], "structure_from_the_learned_potential": {"cubic_cell_side_angstrom": 11.032, "positions_angstrom": {"B": [[7.87, 5.87, 5.239], [3.469, 0.8, 2.582], [2.293, 10.001, 1.247], [11.019, 10.101, 8.849]], "O": [[8.067, 4.993, 4.231], [6.305, 10.189, 7.952], [9.174, 3.748, 2.231], [3.013, 2.091, 2.376], [10.708, 3.634, 5.01], [3.862, 2.4, 5.306], [7.646, 8.177, 0.392], [5.786, 10.701, 5.492], [3.05, 5.54, 9.385], [6.359, 2.443, 4.861], [2.972, 10.033, 0.067], [5.412, 5.619, 8.462], [1.115, 9.316, 1.255], [8.133, 8.649, 6.995], [7.111, 1.86, 9.884], [10.277, 7.612, 0.712], [0.323, 2.501, 2.255], [9.135, 2.282, 8.697], [7.263, 10.871, 3.437], [5.154, 4.002, 6.522], [7.198, 5.633, 6.409], [3.384, 8.034, 2.278], [0.827, 4.851, 10.396], [10.433, 1.661, 6.671], [5.317, 3.762, 10.313], [3.064, 9.028, 6.756], [9.791, 2.144, 0.302], [1.586, 7.307, 10.534], [9.842, 6.869, 7.099], [2.65, 10.781, 2.305], [5.395, 6.714, 3.024], [0.865, 5.848, 5.68], [5.471, 1.613, 7.093], [8.991, 9.48, 2.093], [1.647, 2.94, 6.684], [8.455, 7.126, 5.07], [3.559, 6.427, 7.049], [6.825, 7.813, 9.061], [1.013, 6.428, 8.331], [2.677, 0.482, 6.565], [9.263, 1.196, 2.558], [5.355, 6.996, 0.311], [10.891, 9.282, 9.918], [4.406, 4.68, 1.467], [5.517, 9.478, 10.587], [10.632, 4.36, 7.467], [7.372, 0.261, 0.891], [4.172, 7.769, 9.048], [6.1, 2.538, 1.318], [8.529, 6.619, 2.242], [4.695, 0.595, 3.162], [6.666, 4.957, 1.275], [1.797, 4.187, 3.634], [5.354, 9.105, 3.528], [3.755, 10.638, 8.775], [5.601, 8.033, 6.618], [3.822, 7.55, 4.735], [9.905, 10.776, 8.43], [10.217, 8.9, 5.581], [1.18, 10.209, 8.213], [4.908, 0.818, 10.853], [1.577, 1.635, 4.428], [7.994, 0.724, 6.832], [7.198, 3.602, 8.078], [8.278, 4.174, 10.263], [10.589, 5.635, 3.368]], "P": [[5.599, 3.887, 0.708], [9.879, 2.414, 1.728], [4.064, 6.393, 8.544], [1.512, 5.952, 9.757], [7.975, 3.075, 9.369], [4.389, 7.911, 3.329], [9.243, 7.978, 6.138], [5.298, 2.598, 5.853]], "Si": [[4.288, 10.459, 10.29], [6.293, 8.086, 10.574], [8.87, 7.982, 1.403], [2.664, 10.323, 7.636], [4.023, 7.841, 6.323], [1.679, 2.626, 3.13], [5.421, 6.01, 1.563], [0.53, 4.881, 4.394], [0.035, 3.118, 6.506], [5.759, 10.66, 3.887], [0.487, 8.405, 0.084], [6.441, 0.31, 6.827], [8.28, 10.947, 2.197], [2.415, 1.832, 5.792], [6.664, 8.63, 7.696], [9.066, 5.245, 2.934], [6.384, 1.332, 0.207], [6.298, 4.738, 7.408], [9.337, 1.036, 7.668], [0.092, 5.864, 7.122]]}}, "structure_relaxed_by_dft": {"cubic_cell_side_angstrom": 11.025, "positions_angstrom": {"B": [[7.887, 5.896, 5.255], [3.454, 0.786, 2.583], [2.286, 9.97, 1.262], [11.024, 10.09, 8.828]], "O": [[8.069, 5.01, 4.249], [6.283, 10.194, 7.958], [9.148, 3.739, 2.242], [2.978, 2.065, 2.333], [10.71, 3.631, 4.983], [3.859, 2.444, 5.311], [7.611, 8.179, 0.415], [5.771, 10.688, 5.493], [3.06, 5.532, 9.379], [6.348, 2.437, 4.832], [2.948, 10.033, 0.073], [5.41, 5.61, 8.461], [1.129, 9.245, 1.278], [8.128, 8.653, 7.003], [7.114, 1.88, 9.892], [10.242, 7.595, 0.676], [0.292, 2.503, 2.278], [9.131, 2.275, 8.694], [7.242, 10.83, 3.43], [5.2, 4.026, 6.486], [7.235, 5.659, 6.438], [3.383, 7.926, 2.273], [0.857, 4.787, 10.355], [10.412, 1.661, 6.654], [5.298, 3.764, 10.332], [3.072, 9.021, 6.726], [9.764, 2.125, 0.326], [1.57, 7.252, 10.531], [9.872, 6.92, 7.087], [2.666, 10.73, 2.325], [5.457, 6.739, 3.024], [0.869, 5.85, 5.662], [5.466, 1.636, 7.072], [8.995, 9.477, 2.083], [1.635, 2.946, 6.681], [8.476, 7.152, 5.077], [3.565, 6.415, 7.047], [6.813, 7.812, 9.061], [1.029, 6.392, 8.318], [2.709, 0.5, 6.557], [9.233, 1.2, 2.579], [5.345, 6.974, 0.304], [10.938, 9.285, 9.914], [4.411, 4.673, 1.505], [5.484, 9.468, 10.595], [10.584, 4.372, 7.427], [7.357, 0.261, 0.895], [4.17, 7.76, 9.041], [6.085, 2.532, 1.331], [8.515, 6.62, 2.251], [4.682, 0.622, 3.175], [6.668, 4.947, 1.274], [1.806, 4.184, 3.615], [5.282, 9.122, 3.509], [3.734, 10.62, 8.766], [5.608, 8.025, 6.615], [3.848, 7.51, 4.729], [9.896, 10.767, 8.435], [10.186, 8.973, 5.588], [1.165, 10.185, 8.141], [4.898, 0.821, 10.832], [1.593, 1.636, 4.42], [7.977, 0.726, 6.833], [7.206, 3.606, 8.091], [8.312, 4.178, 10.255], [10.581, 5.63, 3.349]], "P": [[5.59, 3.883, 0.729], [9.85, 2.407, 1.748], [4.069, 6.385, 8.54], [1.521, 5.911, 9.739], [7.991, 3.078, 9.371], [4.39, 7.882, 3.324], [9.246, 8.019, 6.139], [5.303, 2.617, 5.831]], "Si": [[4.259, 10.455, 10.283], [6.27, 8.082, 10.572], [8.855, 7.977, 1.401], [2.661, 10.315, 7.608], [4.03, 7.826, 6.313], [1.671, 2.621, 3.115], [5.426, 6.008, 1.572], [0.54, 4.884, 4.371], [0.02, 3.118, 6.488], [5.734, 10.659, 3.887], [0.488, 8.372, 0.084], [6.422, 0.318, 6.824], [8.267, 10.934, 2.199], [2.421, 1.846, 5.789], [6.659, 8.637, 7.697], [9.051, 5.241, 2.934], [6.371, 1.333, 0.206], [6.323, 4.749, 7.411], [9.329, 1.027, 7.66], [0.09, 5.87, 7.104]]}}, "run_times": ["melt and quench on the learned potential PET-MAD-S 1.6 (with VASP's single points, to correct its pressure), 6 runs (98 to 103 atoms): 7,627 to 9,735 s each on 4 vCPUs (AMD EPYC).", "r²SCAN+rVV10 relaxation in VASP, 6 runs (98 to 103 atoms): 342 to 2,106 s each on 16 vCPUs (AMD EPYC, Intel Xeon).", "r²SCAN response to a field in VASP, 4 runs (98 to 103 atoms): 1,059 to 1,806 s each on 16 vCPUs (AMD EPYC, Intel Xeon).", "r²SCAN+rVV10 force constants in VASP, 4 runs (98 to 103 atoms): 525 to 1,599 s each on 16 vCPUs (AMD EPYC).", "r²SCAN+rVV10 elastic constants in VASP, 6 runs (98 to 103 atoms): 877 to 1,581 s each on 16 vCPUs (AMD EPYC).", "HSE06 levels in VASP, 4 runs (98 to 103 atoms): 160 to 196 s each on 16 vCPUs (AMD EPYC).", "r²SCAN optical spectrum in VASP, 4 runs (98 to 103 atoms): 563 to 1,007 s each on 16 vCPUs (AMD EPYC).", "r²SCAN response to a field in VASP (again, by damped steps, as the Born charges had missed their sum rule), 2 runs (103 atoms): 2,001 to 2,424 s each on 16 vCPUs (AMD EPYC)."]}